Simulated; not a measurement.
{"formula": "FeRh12Ir3", "space_group": "P4/mmm", "property": "relaxed structure and formation energy", "method": {"name": "r²SCAN", "program": "dft", "known_error": "On magnetic metals in our tests, it missed measured formation enthalpies by 0.08 eV per atom and volumes by 2% on average. Its competing phases and elements may have used any of our builds. Put on one zero, their energies agreed within 0.13 meV per atom in nine of ten, but about one magnetic run in fifty ended in another state."}, "notes": ["A learned potential took the relaxation's first steps, and DFT finished it. No distortion of lower symmetry was looked for, except any that an order of spins or orbitals brings, so the crystal may be unstable against one.", "The values with spin–orbit coupling rest on a further run, with no atom moved and the spins started along c. All the others leave it out.", "The hull is built from a list of measured and predicted phases of these elements, in the same method. Most of those were relaxed by a learned potential and then loosely by DFT, which in a few left the potential's cell as it was.", "In our tests the cohesive energies of 22 transition metals missed by 0.4 eV per atom on average, and a compound carries its elements' errors in proportion.", "The states at the Fermi level are averaged over about 0.1 eV.", "A label such as Rh1 counts that element's sites, in the structure's order.", "The formation energy is relative to ferromagnetic bcc Fe, fcc Rh and fcc Ir.", "Our list of phases has no other structure of this formula, so none was compared.", "r²SCAN puts the magnetic metals Cr, Fe and Co too low in energy beside many of their compounds, so one that has been made can seem unstable, most of all where that element is among its competing phases. In our tests, the formation energies of CoSb, Co₂P, Zr₂Co, HfCo₂, FeGe, FeSi and Cr₃Si lay about 0.1 to 0.2 eV per atom above measured ones, but those of Pt's alloys with Cr or Fe (CrPt₃, FePt, FePt₃ and Fe₃Pt) lay about as far below.", "r²SCAN can give a metal moments that are too large, or that the real one lacks, and can choose the wrong order."], "structure": {"cell": {"a": 3.801, "c": 15.213}, "sites": [["Fe", "1a", 0, 0, 0], ["Rh", "1c", 0.5, 0.5, 0], ["Rh", "1d", 0.5, 0.5, 0.5], ["Rh", "2h", 0.5, 0.5, 0.2493], ["Rh", "4i", 0, 0.5, 0.1242], ["Rh", "4i", 0, 0.5, 0.3742], ["Ir", "1b", 0, 0, 0.5], ["Ir", "2g", 0, 0, 0.2492]], "relaxed_in": "r²SCAN", "before_relaxation": {"source": "a calculated one from the Alexandria database", "space_group": "P4/mmm", "cell": {"a": 3.843, "c": 15.314}, "sites": [["Fe", "1a", 0, 0, 0], ["Rh", "1c", 0.5, 0.5, 0], ["Rh", "1d", 0.5, 0.5, 0.5], ["Rh", "2h", 0.5, 0.5, 0.249], ["Rh", "4i", 0, 0.5, 0.1233], ["Rh", "4i", 0, 0.5, 0.374], ["Ir", "1b", 0, 0, 0.5], ["Ir", "2g", 0, 0, 0.249]]}}, "values": {"formation_energy_eV_per_atom": -0.032, "energy_above_hull_meV_per_atom": 20, "cohesive_energy_eV_per_atom": 5.74, "band_gap_eV": 0.0, "states_at_fermi_level_per_eV_per_atom": 1.02, "unenhanced_sommerfeld_coefficient_mJ_per_K2_per_mol_of_atoms": 2.41, "density_g_per_cm3": 14.11, "volume_Å3_per_atom": 13.74, "magnetic_order": "antiferromagnetic", "kind_of_order_is_decided_in_this_method": true, "net_moment_μB_per_formula_unit": 0.0, "formation_energy_with_spin_orbit_eV_per_atom": -0.038, "band_gap_with_spin_orbit_eV": 0.0, "states_at_fermi_level_with_spin_orbit_per_eV_per_atom": 1.04, "dimensions_of_bonding": 3, "is_polar": false, "nearest_neighbours_Å": {"Fe–Rh": 2.68, "Rh–Rh": 2.68, "Rh–Ir": 2.69}, "neighbours": {"Fe": "12 Rh (8 at 2.68 and 4 at 2.69 Å) [cuboctahedron]", "Rh1": "8 Rh at 2.68 Å and 4 Fe at 2.69 Å [cuboctahedron]", "Rh2, Rh3 and Rh5": "4 Ir at 2.69 to 2.70 Å and 8 Rh at 2.69 to 2.70 Å [cuboctahedron]", "Rh4": "2 Fe at 2.68 Å, 8 Rh (2 at 2.68 and 6 at 2.69 Å) and 2 Ir at 2.69 Å [cuboctahedron]", "Ir1 and Ir2": "12 Rh at 2.69 to 2.70 Å [cuboctahedron]"}, "shortest_distances_of_other_pairs_Å": {"Fe–Ir": 3.79, "Fe–Fe": 3.8, "Ir–Ir": 3.8}, "lowest_mixture_of_other_formulas": [{"formula": "FeRh6Ir", "space_group": "Fm-3m", "share_of_atoms": 0.5, "formation_energy_eV_per_atom": -0.083, "structure_is_by_analogy": true}, {"formula": "Rh4Ir", "space_group": "I4/m", "share_of_atoms": 0.312, "formation_energy_eV_per_atom": -0.018, "structure_is_from": "Alexandria"}, {"formula": "Rh2Ir", "space_group": "Immm", "share_of_atoms": 0.188, "formation_energy_eV_per_atom": -0.025, "structure_is_from": "Alexandria"}], "energy_above_that_mixture_meV_per_atom": 20}, "run_times": {"relaxation_and_ground_state": ["The learned potential PET-OMat, first guess at the structure, which DFT may not use (16 atoms): 9 s on 4 vCPUs (AMD EPYC).", "r²SCAN single point, 4 runs (16 atoms): from 11 s (200 k-points, light settings) to 22 s (36 k-points, spin-polarised) on 4 vCPUs (Intel Xeon), summing to 71 s.", "r²SCAN single point, 9 runs (spin-polarised): from 13 s (16 atoms, 256 k-points, light settings) to 6.2 min (32 atoms, 486 k-points) on 16 vCPUs, summing to 10 min.", "r²SCAN relaxation, 3 runs (spin-polarised): from 29 s (16 atoms, 196 k-points, 5 steps) to 98 s (32 atoms, 96 k-points, 4 steps) on 16 vCPUs (Intel Xeon), summing to 3.2 min.", "r²SCAN single point with band energies (32 atoms, 486 k-points, bands at 122 k-points, spin-polarised): 3.8 min on 16 vCPUs (Intel Xeon).", "r²SCAN single point with density of states (32 atoms, 50 k-points, 400-point k-mesh for the density of states, spin-polarised): 76 s on 16 vCPUs (AMD EPYC).", "r²SCAN+SOC single point with density of states (32 atoms, 50 k-points, 400-point k-mesh for the density of states): 7.0 min on 16 vCPUs (Intel Xeon).", "Together these used 6.9 vCPU-hours."]}}